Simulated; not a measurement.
{"formula": "Pd4AgAu", "space_group": "Cmmm", "property": "Bader charges", "method": {"name": "r²SCAN, with Bader's analysis of the density", "program": "our DFT code", "known_error": "In our tests on over 100 crystals, our DFT code's and VASP's mean charges of an element differed by 0.01 e in the median, and by about 0.3 e at most, in perchlorates, where our DFT code's match a calculation with all the electrons."}, "notes": ["A Bader charge is not an oxidation state: in a salt it's usually smaller, and in an alloy it also counts how the atoms share the space.", "Our own script averages the atoms' charges, and gives any maximum of the density on a bond between two like atoms of a non-metal or metalloid to those atoms.", "Electrons between the atoms, as in an electride, count as an atom's unless the density has a maximum there.", "The values leave out spin–orbit coupling."], "values": {"mean_charges_e": {"Pd": -0.01, "Ag": 0.23, "Au": -0.19}, "mean_basin_volumes_Å3": {"Pd": 15.4, "Ag": 14.7, "Au": 17.8}}, "structure": {"cell": {"a": 3.948, "b": 12.048, "c": 3.959}, "sites": [["Pd", "4i", 0, 0.331, 0], ["Pd", "4j", 0, 0.1697, 0.5], ["Ag", "2a", 0, 0, 0], ["Au", "2c", 0.5, 0, 0.5]], "relaxed_in": "r²SCAN", "starting_structure": "a calculated one from the Alexandria database"}, "ground_state": {"method": "r²SCAN", "program": "our DFT code", "energy_above_hull_meV_per_atom": 14, "magnetic_order": "none"}, "run_times": {"this_property": ["Our DFT code, r²SCAN single point with Bader charges (6 atoms, 972 k-points): 16 s on 4 vCPUs (AMD EPYC)."]}}